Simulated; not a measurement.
{"series": "dissociative adsorption, as the crystal changes (reaction: SiH₃Cl(g) → SiH₃* + Cl*; face: (001)-2×1; cover of the other sites: H; site: the two atoms of one dimer)", "what_changes": "the crystal", "about": "These values are gathered from the members' own records, and the series may have further members that aren't given here. A pair of members is compared in the methods that have both. The methods disagree on it if two put it in opposite orders, each by more than any stated margin, and it's otherwise too close to tell if one is within that margin. Signs are counted likewise. A percentage is null where the mean size is within the margin. Agreement between methods doesn't show that they're right.", "quantities": [{"quantity": "the barrier from the lowest earlier minimum on the surface to the saddle, in eV", "methods_and_checks": [{"for": ["3C-SiC, at the two atoms of one dimer (bare Si and bare Si)"], "about": "Plane-wave PAW DFT on slabs in the DFT code, with no zero-point terms. A learned potential proposed the structures, r²SCAN+rVV10 converged them, and any other method is a single point on those. This sort of step missed our check against measurements. Against 3 measured activation energies of hydrides' and HCl's sticking on Si(001) and Ge(001), with zero-point terms added and the lowest of our mechanisms for each, r²SCAN+rVV10 was off by 0.33 eV on average (98% of their mean size), and too low in each. On the same structures the error was 0.26 eV (77%) in HSE06-D3(BJ), 0.21 eV (62%) in rev-vdW-DF2, 0.19 eV (57%) in RPBE. An apparent activation energy of sticking is only a rough measure of the saddle's energy from the gas. RPBE has no dispersion term, so can put a state that dispersion binds, as it does a large adsorbed molecule, far too high. The methods' agreement is therefore also counted without it."}, {"for": ["Ge, at the two atoms of one dimer (bare Ge and bare Ge)", "Si, at the two atoms of one dimer (bare Si and bare Si)"], "about": "Plane-wave PAW DFT on slabs in the DFT code, with no zero-point terms. A learned potential proposed the structures, r²SCAN+rVV10 converged them, and any other method is a single point on those. This sort of step missed our check against measurements. Against 3 measured activation energies of hydrides' and HCl's sticking on Si(001) and Ge(001), with zero-point terms added and the lowest of our mechanisms for each, r²SCAN+rVV10 was off by 0.33 eV on average (98% of their mean size), and too low in each. On the same structures the error was 0.26 eV (77%) in HSE06-D3(BJ), 0.21 eV (62%) in rev-vdW-DF2, 0.19 eV (57%) in RPBE. An apparent activation energy of sticking is only a rough measure of the saddle's energy from the gas. RPBE has no dispersion term, so can put a state that dispersion binds, as it does a large adsorbed molecule, far too high. The methods' agreement is therefore also counted without it. A value “on a cluster” is a hybrid's on the slab, corrected to the named method on a cluster that is cut from it, and so isn't independent of that hybrid's."}], "members": [{"member": "3C-SiC, at the two atoms of one dimer (bare Si and bare Si)", "note": "A path with no barrier was found."}, {"member": "Ge, at the two atoms of one dimer (bare Ge and bare Ge)", "r²SCAN+rVV10": 0.36, "HSE06-D3(BJ)": 0.38, "rev-vdW-DF2": 0.46, "RPBE": 0.51, "ωB97M-V on a cluster": 0.52}, {"member": "Si, at the two atoms of one dimer (bare Si and bare Si)", "r²SCAN+rVV10": 0.17, "CCSD(T) on a cluster": 0.32, "HSE06-D3(BJ)": 0.19, "rev-vdW-DF2": 0.21, "RPBE": 0.16, "ωB97M-V on a cluster": 0.31}], "agreement": {"margin": 0.03, "all methods but RPBE and ωB97M-V on a cluster and CCSD(T) on a cluster": {"on_each_member's_sign": {"agree": 2, "disagree": 0}, "on_each_pair's_order": {"agree": 1, "disagree": 0}}, "all methods": {"on_each_member's_sign": {"agree": 2, "disagree": 0}, "on_each_pair's_order": {"agree": 1, "disagree": 0}}, "HSE06-D3(BJ) against r²SCAN+rVV10": {"on_each_member's_sign": {"agree": 2, "disagree": 0}, "on_each_pair's_order": {"agree": 1, "disagree": 0}, "mean_difference": 0.02, "mean_absolute_difference_as_percent_of_the_mean_size": 7.5, "mean_absolute_difference_in_changes_between_members_as_percent_of_their_mean_size": 0.0}, "rev-vdW-DF2 against r²SCAN+rVV10": {"on_each_member's_sign": {"agree": 2, "disagree": 0}, "on_each_pair's_order": {"agree": 1, "disagree": 0}, "mean_difference": 0.07, "mean_absolute_difference_as_percent_of_the_mean_size": 26.4, "mean_absolute_difference_in_changes_between_members_as_percent_of_their_mean_size": 31.6}, "RPBE against r²SCAN+rVV10": {"on_each_member's_sign": {"agree": 2, "disagree": 0}, "on_each_pair's_order": {"agree": 1, "disagree": 0}, "mean_difference": 0.07, "mean_absolute_difference_as_percent_of_the_mean_size": 30.2, "mean_absolute_difference_in_changes_between_members_as_percent_of_their_mean_size": 84.2}, "ωB97M-V on a cluster against r²SCAN+rVV10": {"on_each_member's_sign": {"agree": 2, "disagree": 0}, "on_each_pair's_order": {"agree": 1, "disagree": 0}, "mean_difference": 0.15, "mean_absolute_difference_as_percent_of_the_mean_size": 56.6, "mean_absolute_difference_in_changes_between_members_as_percent_of_their_mean_size": 10.5}}}, {"quantity": "the largest rise on the whole way from the reactants to the products, any desorption included, in eV", "methods_and_checks": [{"for": ["3C-SiC, at the two atoms of one dimer (bare Si and bare Si)"], "about": "Plane-wave PAW DFT on slabs in the DFT code, with no zero-point terms. A learned potential proposed the structures, r²SCAN+rVV10 converged them, and any other method is a single point on those. This sort of step missed our check against measurements. Against 3 measured activation energies of hydrides' and HCl's sticking on Si(001) and Ge(001), with zero-point terms added and the lowest of our mechanisms for each, r²SCAN+rVV10 was off by 0.33 eV on average (98% of their mean size), and too low in each. On the same structures the error was 0.26 eV (77%) in HSE06-D3(BJ), 0.21 eV (62%) in rev-vdW-DF2, 0.19 eV (57%) in RPBE. An apparent activation energy of sticking is only a rough measure of the saddle's energy from the gas. RPBE has no dispersion term, so can put a state that dispersion binds, as it does a large adsorbed molecule, far too high. The methods' agreement is therefore also counted without it."}, {"for": ["Ge, at the two atoms of one dimer (bare Ge and bare Ge)", "Si, at the two atoms of one dimer (bare Si and bare Si)"], "about": "Plane-wave PAW DFT on slabs in the DFT code, with no zero-point terms. A learned potential proposed the structures, r²SCAN+rVV10 converged them, and any other method is a single point on those. This sort of step missed our check against measurements. Against 3 measured activation energies of hydrides' and HCl's sticking on Si(001) and Ge(001), with zero-point terms added and the lowest of our mechanisms for each, r²SCAN+rVV10 was off by 0.33 eV on average (98% of their mean size), and too low in each. On the same structures the error was 0.26 eV (77%) in HSE06-D3(BJ), 0.21 eV (62%) in rev-vdW-DF2, 0.19 eV (57%) in RPBE. An apparent activation energy of sticking is only a rough measure of the saddle's energy from the gas. RPBE has no dispersion term, so can put a state that dispersion binds, as it does a large adsorbed molecule, far too high. The methods' agreement is therefore also counted without it. A value “on a cluster” is a hybrid's on the slab, corrected to the named method on a cluster that is cut from it, and so isn't independent of that hybrid's."}], "members": [{"member": "3C-SiC, at the two atoms of one dimer (bare Si and bare Si)", "note": "A path with no barrier was found. The rise from the adsorbed complex is unknown."}, {"member": "Ge, at the two atoms of one dimer (bare Ge and bare Ge)", "r²SCAN+rVV10": 0.36, "HSE06-D3(BJ)": 0.38, "rev-vdW-DF2": 0.46, "RPBE": 0.56, "ωB97M-V on a cluster": 0.52}, {"member": "Si, at the two atoms of one dimer (bare Si and bare Si)", "r²SCAN+rVV10": 0.17, "CCSD(T) on a cluster": 0.32, "HSE06-D3(BJ)": 0.19, "rev-vdW-DF2": 0.21, "RPBE": 0.33, "ωB97M-V on a cluster": 0.31}], "agreement": {"margin": 0.03, "all methods but RPBE and ωB97M-V on a cluster and CCSD(T) on a cluster": {"on_each_member's_sign": {"agree": 2, "disagree": 0}, "on_each_pair's_order": {"agree": 1, "disagree": 0}}, "all methods": {"on_each_member's_sign": {"agree": 2, "disagree": 0}, "on_each_pair's_order": {"agree": 1, "disagree": 0}}, "HSE06-D3(BJ) against r²SCAN+rVV10": {"on_each_member's_sign": {"agree": 2, "disagree": 0}, "on_each_pair's_order": {"agree": 1, "disagree": 0}, "mean_difference": 0.02, "mean_absolute_difference_as_percent_of_the_mean_size": 7.5, "mean_absolute_difference_in_changes_between_members_as_percent_of_their_mean_size": 0.0}, "rev-vdW-DF2 against r²SCAN+rVV10": {"on_each_member's_sign": {"agree": 2, "disagree": 0}, "on_each_pair's_order": {"agree": 1, "disagree": 0}, "mean_difference": 0.07, "mean_absolute_difference_as_percent_of_the_mean_size": 26.4, "mean_absolute_difference_in_changes_between_members_as_percent_of_their_mean_size": 31.6}, "RPBE against r²SCAN+rVV10": {"on_each_member's_sign": {"agree": 2, "disagree": 0}, "on_each_pair's_order": {"agree": 1, "disagree": 0}, "mean_difference": 0.18, "mean_absolute_difference_as_percent_of_the_mean_size": 67.9, "mean_absolute_difference_in_changes_between_members_as_percent_of_their_mean_size": 21.1}, "ωB97M-V on a cluster against r²SCAN+rVV10": {"on_each_member's_sign": {"agree": 2, "disagree": 0}, "on_each_pair's_order": {"agree": 1, "disagree": 0}, "mean_difference": 0.15, "mean_absolute_difference_as_percent_of_the_mean_size": 56.6, "mean_absolute_difference_in_changes_between_members_as_percent_of_their_mean_size": 10.5}}}, {"quantity": "the saddle's energy from the gas, in eV", "methods_and_checks": [{"for": ["3C-SiC, at the two atoms of one dimer (bare Si and bare Si)"], "about": "Plane-wave PAW DFT on slabs in the DFT code, with no zero-point terms. A learned potential proposed the structures, r²SCAN+rVV10 converged them, and any other method is a single point on those. This sort of step missed our check against measurements. Against 3 measured activation energies of hydrides' and HCl's sticking on Si(001) and Ge(001), with zero-point terms added and the lowest of our mechanisms for each, r²SCAN+rVV10 was off by 0.33 eV on average (98% of their mean size), and too low in each. On the same structures the error was 0.26 eV (77%) in HSE06-D3(BJ), 0.21 eV (62%) in rev-vdW-DF2, 0.19 eV (57%) in RPBE. An apparent activation energy of sticking is only a rough measure of the saddle's energy from the gas. RPBE has no dispersion term, so can put a state that dispersion binds, as it does a large adsorbed molecule, far too high. The methods' agreement is therefore also counted without it."}, {"for": ["Ge, at the two atoms of one dimer (bare Ge and bare Ge)", "Si, at the two atoms of one dimer (bare Si and bare Si)"], "about": "Plane-wave PAW DFT on slabs in the DFT code, with no zero-point terms. A learned potential proposed the structures, r²SCAN+rVV10 converged them, and any other method is a single point on those. This sort of step missed our check against measurements. Against 3 measured activation energies of hydrides' and HCl's sticking on Si(001) and Ge(001), with zero-point terms added and the lowest of our mechanisms for each, r²SCAN+rVV10 was off by 0.33 eV on average (98% of their mean size), and too low in each. On the same structures the error was 0.26 eV (77%) in HSE06-D3(BJ), 0.21 eV (62%) in rev-vdW-DF2, 0.19 eV (57%) in RPBE. An apparent activation energy of sticking is only a rough measure of the saddle's energy from the gas. RPBE has no dispersion term, so can put a state that dispersion binds, as it does a large adsorbed molecule, far too high. The methods' agreement is therefore also counted without it. A value “on a cluster” is a hybrid's on the slab, corrected to the named method on a cluster that is cut from it, and so isn't independent of that hybrid's."}], "members": [{"member": "3C-SiC, at the two atoms of one dimer (bare Si and bare Si)", "note": "A path with no barrier was found."}, {"member": "Ge, at the two atoms of one dimer (bare Ge and bare Ge)", "r²SCAN+rVV10": -0.03, "HSE06-D3(BJ)": -0.1, "rev-vdW-DF2": 0.1, "RPBE": 0.56, "ωB97M-V on a cluster": 0.03}, {"member": "Si, at the two atoms of one dimer (bare Si and bare Si)", "r²SCAN+rVV10": -0.26, "CCSD(T) on a cluster": -0.16, "HSE06-D3(BJ)": -0.42, "rev-vdW-DF2": -0.24, "RPBE": 0.25, "ωB97M-V on a cluster": -0.31}], "agreement": {"margin": 0.03, "all methods but RPBE and ωB97M-V on a cluster and CCSD(T) on a cluster": {"on_each_member's_sign": {"agree": 1, "disagree": 1}, "on_each_pair's_order": {"agree": 1, "disagree": 0}}, "all methods": {"on_each_member's_sign": {"agree": 0, "disagree": 2}, "on_each_pair's_order": {"agree": 1, "disagree": 0}}, "HSE06-D3(BJ) against r²SCAN+rVV10": {"on_each_member's_sign": {"agree": 1, "disagree": 0, "too_close_to_tell": 1}, "on_each_pair's_order": {"agree": 1, "disagree": 0}, "mean_difference": -0.115, "mean_absolute_difference_as_percent_of_the_mean_size": 79.3, "mean_absolute_difference_in_changes_between_members_as_percent_of_their_mean_size": 39.1}, "rev-vdW-DF2 against r²SCAN+rVV10": {"on_each_member's_sign": {"agree": 1, "disagree": 0, "too_close_to_tell": 1}, "on_each_pair's_order": {"agree": 1, "disagree": 0}, "mean_difference": 0.075, "mean_absolute_difference_as_percent_of_the_mean_size": 51.7, "mean_absolute_difference_in_changes_between_members_as_percent_of_their_mean_size": 47.8}, "RPBE against r²SCAN+rVV10": {"on_each_member's_sign": {"agree": 0, "disagree": 1, "too_close_to_tell": 1}, "on_each_pair's_order": {"agree": 1, "disagree": 0}, "mean_difference": 0.55, "mean_absolute_difference_as_percent_of_the_mean_size": 379.3, "mean_absolute_difference_in_changes_between_members_as_percent_of_their_mean_size": 34.8}, "ωB97M-V on a cluster against r²SCAN+rVV10": {"on_each_member's_sign": {"agree": 1, "disagree": 0, "too_close_to_tell": 1}, "on_each_pair's_order": {"agree": 1, "disagree": 0}, "mean_difference": 0.005, "mean_absolute_difference_as_percent_of_the_mean_size": 37.9, "mean_absolute_difference_in_changes_between_members_as_percent_of_their_mean_size": 47.8}}}, {"quantity": "the adsorption energy, in eV", "methods_and_checks": [{"for": ["3C-SiC, at the two atoms of one dimer (bare Si and bare Si)"], "about": "Plane-wave PAW DFT on slabs in the DFT code, with no zero-point terms. A learned potential proposed the structures, r²SCAN+rVV10 converged them, and any other method is a single point on those. This sort of step missed our check against measurements. Against 3 measured activation energies of hydrides' and HCl's sticking on Si(001) and Ge(001), with zero-point terms added and the lowest of our mechanisms for each, r²SCAN+rVV10 was off by 0.33 eV on average (98% of their mean size), and too low in each. On the same structures the error was 0.26 eV (77%) in HSE06-D3(BJ), 0.21 eV (62%) in rev-vdW-DF2, 0.19 eV (57%) in RPBE. An apparent activation energy of sticking is only a rough measure of the saddle's energy from the gas. RPBE has no dispersion term, so can put a state that dispersion binds, as it does a large adsorbed molecule, far too high. The methods' agreement is therefore also counted without it."}, {"for": ["Ge, at the two atoms of one dimer (bare Ge and bare Ge)", "Si, at the two atoms of one dimer (bare Si and bare Si)"], "about": "Plane-wave PAW DFT on slabs in the DFT code, with no zero-point terms. A learned potential proposed the structures, r²SCAN+rVV10 converged them, and any other method is a single point on those. This sort of step missed our check against measurements. Against 3 measured activation energies of hydrides' and HCl's sticking on Si(001) and Ge(001), with zero-point terms added and the lowest of our mechanisms for each, r²SCAN+rVV10 was off by 0.33 eV on average (98% of their mean size), and too low in each. On the same structures the error was 0.26 eV (77%) in HSE06-D3(BJ), 0.21 eV (62%) in rev-vdW-DF2, 0.19 eV (57%) in RPBE. An apparent activation energy of sticking is only a rough measure of the saddle's energy from the gas. RPBE has no dispersion term, so can put a state that dispersion binds, as it does a large adsorbed molecule, far too high. The methods' agreement is therefore also counted without it. A value “on a cluster” is a hybrid's on the slab, corrected to the named method on a cluster that is cut from it, and so isn't independent of that hybrid's."}], "members": [{"member": "3C-SiC, at the two atoms of one dimer (bare Si and bare Si)", "r²SCAN+rVV10": -0.6, "HSE06-D3(BJ)": -0.83, "rev-vdW-DF2": -0.54, "RPBE": 0.12}, {"member": "Ge, at the two atoms of one dimer (bare Ge and bare Ge)", "r²SCAN+rVV10": -0.39, "HSE06-D3(BJ)": -0.48, "rev-vdW-DF2": -0.36, "RPBE": 0.04, "ωB97M-V on a cluster": -0.5}, {"member": "Si, at the two atoms of one dimer (bare Si and bare Si)", "r²SCAN+rVV10": -0.43, "CCSD(T) on a cluster": -0.48, "HSE06-D3(BJ)": -0.61, "rev-vdW-DF2": -0.44, "RPBE": 0.33, "ωB97M-V on a cluster": -0.62}], "agreement": {"margin": 0.03, "all methods but RPBE and ωB97M-V on a cluster and CCSD(T) on a cluster": {"on_each_member's_sign": {"agree": 3, "disagree": 0}, "on_each_pair's_order": {"agree": 3, "disagree": 0}}, "all methods": {"on_each_member's_sign": {"agree": 0, "disagree": 3}, "on_each_pair's_order": {"agree": 1, "disagree": 2}}, "HSE06-D3(BJ) against r²SCAN+rVV10": {"on_each_member's_sign": {"agree": 3, "disagree": 0}, "on_each_pair's_order": {"agree": 3, "disagree": 0}, "mean_difference": -0.167, "mean_absolute_difference_as_percent_of_the_mean_size": 35.2, "mean_absolute_difference_in_changes_between_members_as_percent_of_their_mean_size": 66.7}, "rev-vdW-DF2 against r²SCAN+rVV10": {"on_each_member's_sign": {"agree": 3, "disagree": 0}, "on_each_pair's_order": {"agree": 3, "disagree": 0}, "mean_difference": 0.0267, "mean_absolute_difference_as_percent_of_the_mean_size": 7.0, "mean_absolute_difference_in_changes_between_members_as_percent_of_their_mean_size": 33.3}, "RPBE against r²SCAN+rVV10": {"on_each_member's_sign": {"agree": 0, "disagree": 3}, "on_each_pair's_order": {"agree": 1, "disagree": 2}, "mean_difference": 0.637, "mean_absolute_difference_as_percent_of_the_mean_size": 134.5, "mean_absolute_difference_in_changes_between_members_as_percent_of_their_mean_size": 157.1}, "ωB97M-V on a cluster against r²SCAN+rVV10": {"on_each_member's_sign": {"agree": 2, "disagree": 0}, "on_each_pair's_order": {"agree": 1, "disagree": 0}, "mean_difference": -0.15, "mean_absolute_difference_as_percent_of_the_mean_size": 36.6, "mean_absolute_difference_in_changes_between_members_as_percent_of_their_mean_size": 200.0}}}, {"quantity": "the reaction energy, in eV", "methods_and_checks": [{"for": ["3C-SiC, at the two atoms of one dimer (bare Si and bare Si)"], "about": "Plane-wave PAW DFT on slabs in the DFT code, with no zero-point terms. A learned potential proposed the structures, r²SCAN+rVV10 converged them, and any other method is a single point on those. This sort of step missed our check against measurements. Against 3 measured activation energies of hydrides' and HCl's sticking on Si(001) and Ge(001), with zero-point terms added and the lowest of our mechanisms for each, r²SCAN+rVV10 was off by 0.33 eV on average (98% of their mean size), and too low in each. On the same structures the error was 0.26 eV (77%) in HSE06-D3(BJ), 0.21 eV (62%) in rev-vdW-DF2, 0.19 eV (57%) in RPBE. An apparent activation energy of sticking is only a rough measure of the saddle's energy from the gas. RPBE has no dispersion term, so can put a state that dispersion binds, as it does a large adsorbed molecule, far too high. The methods' agreement is therefore also counted without it."}, {"for": ["Ge, at the two atoms of one dimer (bare Ge and bare Ge)", "Si, at the two atoms of one dimer (bare Si and bare Si)"], "about": "Plane-wave PAW DFT on slabs in the DFT code, with no zero-point terms. A learned potential proposed the structures, r²SCAN+rVV10 converged them, and any other method is a single point on those. This sort of step missed our check against measurements. Against 3 measured activation energies of hydrides' and HCl's sticking on Si(001) and Ge(001), with zero-point terms added and the lowest of our mechanisms for each, r²SCAN+rVV10 was off by 0.33 eV on average (98% of their mean size), and too low in each. On the same structures the error was 0.26 eV (77%) in HSE06-D3(BJ), 0.21 eV (62%) in rev-vdW-DF2, 0.19 eV (57%) in RPBE. An apparent activation energy of sticking is only a rough measure of the saddle's energy from the gas. RPBE has no dispersion term, so can put a state that dispersion binds, as it does a large adsorbed molecule, far too high. The methods' agreement is therefore also counted without it. A value “on a cluster” is a hybrid's on the slab, corrected to the named method on a cluster that is cut from it, and so isn't independent of that hybrid's."}], "members": [{"member": "3C-SiC, at the two atoms of one dimer (bare Si and bare Si)", "r²SCAN+rVV10": -3.1, "HSE06-D3(BJ)": -3.44, "rev-vdW-DF2": -2.81, "RPBE": -2.04}, {"member": "Ge, at the two atoms of one dimer (bare Ge and bare Ge)", "r²SCAN+rVV10": -1.62, "HSE06-D3(BJ)": -1.75, "rev-vdW-DF2": -1.3, "RPBE": -0.87, "ωB97M-V on a cluster": -1.68}, {"member": "Si, at the two atoms of one dimer (bare Si and bare Si)", "r²SCAN+rVV10": -2.47, "CCSD(T) on a cluster": -2.46, "HSE06-D3(BJ)": -2.61, "rev-vdW-DF2": -2.3, "RPBE": -1.81, "ωB97M-V on a cluster": -2.53}], "agreement": {"margin": 0.03, "all methods but RPBE and ωB97M-V on a cluster and CCSD(T) on a cluster": {"on_each_member's_sign": {"agree": 3, "disagree": 0}, "on_each_pair's_order": {"agree": 3, "disagree": 0}}, "all methods": {"on_each_member's_sign": {"agree": 3, "disagree": 0}, "on_each_pair's_order": {"agree": 3, "disagree": 0}}, "HSE06-D3(BJ) against r²SCAN+rVV10": {"on_each_member's_sign": {"agree": 3, "disagree": 0}, "on_each_pair's_order": {"agree": 3, "disagree": 0}, "mean_difference": -0.203, "mean_absolute_difference_as_percent_of_the_mean_size": 8.5, "mean_absolute_difference_in_changes_between_members_as_percent_of_their_mean_size": 14.2}, "rev-vdW-DF2 against r²SCAN+rVV10": {"on_each_member's_sign": {"agree": 3, "disagree": 0}, "on_each_pair's_order": {"agree": 3, "disagree": 0}, "mean_difference": 0.26, "mean_absolute_difference_as_percent_of_the_mean_size": 10.8, "mean_absolute_difference_in_changes_between_members_as_percent_of_their_mean_size": 10.1}, "RPBE against r²SCAN+rVV10": {"on_each_member's_sign": {"agree": 3, "disagree": 0}, "on_each_pair's_order": {"agree": 3, "disagree": 0}, "mean_difference": 0.823, "mean_absolute_difference_as_percent_of_the_mean_size": 34.4, "mean_absolute_difference_in_changes_between_members_as_percent_of_their_mean_size": 27.0}, "ωB97M-V on a cluster against r²SCAN+rVV10": {"on_each_member's_sign": {"agree": 2, "disagree": 0}, "on_each_pair's_order": {"agree": 1, "disagree": 0}, "mean_difference": -0.06, "mean_absolute_difference_as_percent_of_the_mean_size": 2.9, "mean_absolute_difference_in_changes_between_members_as_percent_of_their_mean_size": 0.0}}}]}